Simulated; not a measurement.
{"formula": "KTlMnCl4", "space_group": "P2_1/m", "property": "refractive index and optical absorption", "method": {"name": "r²SCAN+U+rVV10 by independent particles, moved to HSE06's gap, without excitons, local fields, phonons or spin–orbit coupling", "program": "dft", "known_error": "We have no test on magnets, and in our tests on 54 other crystals with direct gaps over 1.2 eV, it missed the refractive index measured below the gap by 3% on average."}, "notes": ["In a magnet one shift for all transitions is crude, and those within an ion's own shell, which colour many such crystals, are missing. If p, d or f levels of Tl form a band edge, spin–orbit coupling mixes them, which can brighten a weak or forbidden transition, though not one that parity forbids, and can shrink the spread between polarisations.", "Spin–orbit coupling, which is left out, narrows the band gap by an estimated 0.28 eV, and may move the onsets by as much.", "The onsets share the error of HSE06's gap. In our tests on 44 magnetic insulators of 3d metals, HSE06 missed the measured gap, mostly an edge of absorption, by 0.7 eV on average, and was usually too wide.", "The remaining notes are on the crystal's structure and ground state.", "In our tests on five chlorides and bromides, the gap in r²SCAN with a U was up to 1.5 eV too narrow.", "With spin–orbit coupling a gap in r²SCAN+U+rVV10 is usually too narrow, so it needn't be nearer the real one than the gap without.", "r²SCAN+U+rVV10 can choose the wrong magnetic order, or give one to a crystal that really has none."], "values": {"refractive_index_at_long_wavelengths": 1.77, "electronic_permittivity": 3.14, "refractive_index_at_589_nm": 1.81, "refractive_index_at_589_nm_by_polarisation": {"along b": 1.78, "nearly perpendicular to the bc plane": 1.81, "at 7° from c": 1.83}, "birefringence_at_long_wavelengths": 0.042, "birefringence_at_589_nm": 0.047, "abbe_number": 30, "onset_of_direct_absorption_at_1_per_μm_eV": 5.14, "onset_above_band_gap_eV": 0.05, "onset_of_direct_absorption_at_10_per_μm_eV": 5.34, "direct_absorption_at_589_nm_per_μm": 0, "efficiency_of_an_ideal_solar_cell_0.5_μm_thick_by_direct_absorption_percent": 0.0}, "structure": {"cell": {"a": 7.142, "b": 6.953, "c": 8.633, "beta": 108.6}, "sites": [["K", "2e", 0.2216, 0.25, 0.0572], ["Tl", "2e", 0.2672, 0.25, 0.5656], ["Mn", "2e", 0.7739, 0.25, 0.2013], ["Cl", "2e", 0.5827, 0.25, 0.3772], ["Cl", "2e", 0.5838, 0.25, 0.9225], ["Cl", "4f", -0.0026, 0.4937, 0.7452]], "relaxed_in": "r²SCAN+U+rVV10 (U = 1.7 eV on Mn)", "starting_structure": "a calculated one from the Alexandria database"}, "ground_state": {"method": "r²SCAN+U+rVV10", "program": "dft", "energy_above_hull_meV_per_atom": 59, "magnetic_order": "antiferromagnetic"}, "notes_on_the_results": {"notes": ["Every transition is moved up by 0.67 eV, which makes the least direct gap 5.12 eV, as in HSE06. The band gap in HSE06 is 5.09 eV, and without phonons nothing is absorbed between the two.", "The transition across r²SCAN+U+rVV10's least direct gap is weak: its Kane energy 2|p|²/m is 0.91 eV, as a mean over polarisations. The first transition at that point whose mean Kane energy is 1 eV or more lies 0.40 eV higher.", "Some polarisation reaches 1 per μm at 5.12 eV, and at 5.27 eV all of them do, a spread of 0.15 eV. The first polarisation lies at 13° from c and the last at 6° from a, 86° apart.", "Up to 12 eV, the mean ε₂, smoothed by 0.1 eV, has peaks of 5.2 at 6.9 eV and 3.1 at 10.8 eV."]}, "run_times": {"this_property": ["HSE06 single point with band energies (28 atoms, 9 k-points, bands at 9 k-points, spin-polarised): 82 s on 32 vCPUs (Intel Xeon).", "r²SCAN+U+rVV10 single point with independent-particle optics (28 atoms, 48 k-points, 24-point k-mesh for the optics, 293 bands, k·p interpolation between the k-points, spin-polarised): 2.9 min on 16 vCPUs (Intel Xeon).", "r²SCAN+U+rVV10 single point with independent-particle optics (28 atoms, 48 k-points, 1 k-point for the optics, 89 empty bands, spin-polarised): 89 s on 16 vCPUs (Intel Xeon).", "Together these used 1.9 vCPU-hours."]}}